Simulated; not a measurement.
{"formula": "RbNbB2O6", "space_group": "Pmn2_1", "property": "Pockels effect", "method": {"name": "r²SCAN perturbation theory for χ⁽²⁾, the Raman tensors, the Born charges and the vibrations at Γ, in a clamped cell at 0 K and at low optical frequency", "program": "The DFT code, with our own scripts for combining those by Veithen, Gonze and Ghosez's formula", "known_error": "In our tests on ten bulk crystals with gaps over 1.5 eV in r²SCAN, a main entry was typically 16% from the measured one and 0.6 to 1.3 times it, but three or four times off against films of AlN and GaN, and other entries were rougher."}, "notes": ["r is in Voigt's notation, with x, y and z along a, b and c. Symmetry gives the entries that aren't listed, and all change sign in the inverted crystal.", "Each largest value is over all polarisations of the light and directions of the field. The field's sense, which isn't given, is the one that makes r positive, and its parts' signs follow that.", "A field E changes the refractive index n by −n³rE/2.", "The remaining notes are on the crystal's structure and ground state.", "In a wide-gap oxide of Ti, V, Nb, Ta, Mo or W, the gap in r²SCAN is typically 0 to 15% below the measured edge of absorption, by our tests."], "values": {"largest_r_pm_per_V": 2.23, "largest_n3r_pm_per_V": 13.0, "largest_n3r_over_the_permittivity_along_the_field_pm_per_V": 1.23, "of_the_largest_r": {"light_polarised": "along c", "field": "along c", "electrons_part_pm_per_V": 0.34, "ions_part_pm_per_V": 1.89, "clamped_permittivity_along_the_field": 10.6, "vibrations_that_give_most": [{"frequency_cm-1": 345, "part_pm_per_V": 1.25, "kinetic_energy": "83% on O and 17% on Nb"}]}, "r_pm_per_V": {"r33": -2.23, "r13": 1.8, "r23": 0.74, "r51": -0.67, "r42": -0.28}, "electrons_parts_pm_per_V": {"r33": -0.34, "r13": 0.43, "r23": 0.03, "r51": 0.42, "r42": 0.03}, "ions_parts_pm_per_V": {"r33": -1.89, "r13": 1.38, "r23": 0.7, "r51": -1.08, "r42": -0.31}, "refractive_indices_for_light_polarised": {"along a": 1.777, "along b": 1.755, "along c": 1.802}}, "measured": ["Measured on RbNb(BO3)2 (phase not stated): refractive index 1.757 (at 589 nm, least principal value).", "Measured on RbNb(BO3)2 (phase not stated): refractive index 1.802 (at 589 nm, greatest principal value).", "Measured on RbNb(BO3)2 (phase not stated): refractive index 1.777 (at 589 nm, middle principal value)."], "structure": {"cell": {"a": 7.482, "b": 3.971, "c": 9.471}, "sites": [["Rb", "2a", 0, 0.0467, 0], ["Nb", "2a", 0, 0.3229, 0.3962], ["B", "4b", 0.1652, 0.5172, 0.6837], ["O", "2a", 0, 0.5483, 0.7515], ["O", "2a", 0, 0.8714, 0.3972], ["O", "4b", 0.1811, 0.3862, 0.5525], ["O", "4b", 0.1906, 0.368, 0.2555]], "relaxed_in": "r²SCAN", "starting_structure": "a calculated one from the Materials Cloud three-dimensional crystals database, as copied in the data set Massive Atomic Diversity"}, "ground_state": {"method": "r²SCAN", "program": "dft", "energy_above_hull_meV_per_atom": 0, "magnetic_order": "none"}, "notes_on_the_results": {"notes": ["The electrons' response keeps r²SCAN's own gap, which is about 3.8 eV on its k-mesh, though a mesh can miss the band edges. The cell is clamped, as above its acoustic resonances, so the part that a piezoelectric strain adds is left out.", "The product n³r is largest for about the same light and field as r.", "The ratio of n³r to the clamped permittivity along the field is largest for about the same light and field as r."]}, "run_times": {"this_property": ["r²SCAN DFPT Raman tensors and χ⁽²⁾ with their ground state (20 atoms, 24 k-points, 96-point k-mesh for the density and further k-points of its own for the field's response): 1.8 min on 16 vCPUs (AMD EPYC).", "r²SCAN DFPT Γ-point phonons, permittivity and Born charges with their ground state (20 atoms, 36 k-points, further k-points of its own for the field's response): 49 s on 16 vCPUs (AMD EPYC).", "Together these used 42 vCPU-minutes."]}}